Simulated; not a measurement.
{"fragment": "cyclo[CH(CH2CH3)CH2CH2CH2CH2]", "formula": "C7H14", "face": "NiAl(110)", "about": "Part of a network of reactions for the thermal atomic layer deposition of NiAl on itself. The slab was cut from the crystal at rev-vdW-DF2's lattice (a = 2.881 Å), and is 6.2 Å thick, with its lowest 50% of atoms held and Al and Ni outermost. In rev-vdW-DF2 it had the lowest surface energy of 8 endings of 5 low-index faces that aren't polar, each in its smallest cell, at chemical potentials midway between those of the film's equilibria with its two neighbouring solids. In rev-vdW-DF2's tests of this slab with Cl, CO and an adatom, a finer k-mesh than the energies' moved an energy of adsorption by up to 0.02 eV (1.2%), a wider cell (where the site was the same) by 0.01 eV (1.1%), and more held layers by 0.04 eV (2.9%), where the percentages are of those energies' mean size.", "method": "Plane-wave PAW DFT. rev-vdW-DF2 made the structures and vibrations, from starts that learned potentials proposed, and r²SCAN+rVV10, optB88-vdW and RPBE are single points on those structures. optB88-vdW is close kin to rev-vdW-DF2, so their agreement shows little, and RPBE has no dispersion, so it binds large fragments too weakly. A star marks what is adsorbed. Each fragment is alone in its cell on a clean face, where a film that grows is crowded and rough. Energies are electronic, with no zero-point energy unless they say so. The slab is Al32Ni32, with its lowest 32 atoms held, in a cell of 0.94 nm² by 25 Å, with a dipole correction. Its k-mesh is 2×2 shifted for structures and 3×3 for energies, which are extrapolated from a Gaussian smearing of 0.2 eV. Each energy had a search for lower electronic states. rev-vdW-DF2's also tested for a magnet, and the other methods have spin only where it found one. Free molecules and solids were relaxed in rev-vdW-DF2 too, in cells and meshes of their own, and each method has one cutoff for them and the slab. Atoms count as bonded within 1.22 times the sum of their covalent radii plus 0.1 Å, and hollows of different stacking aren't told apart. Wavenumbers are with the slab held still, so by the reduced mass the stretch of a bond to one of its atoms is too low, by up to about half where that atom is much the lighter.", "search": "The learned potential PET-MAD relaxed 112 starts, which were made by docking it at random sites. It then tried 96 changes to the lowest. Another learned potential relaxed 144 more starts. DFT relaxed 5 of the proposed structures.", "known_errors": ["Against 9 binding energies of H, O and small molecules on Ru, Rh and Ir, derived from measurements, the mean absolute error was 0.33 eV (29% of the mean size) in rev-vdW-DF2, 0.49 (43%) in r²SCAN+rVV10, 0.33 (29%) in optB88-vdW and 0.29 (25%) in RPBE. In rev-vdW-DF2, all of them were too strong. RPBE's error is mostly that of NH₃ and two alkanes, which it binds too weakly or not at all. In rev-vdW-DF2, 7 differences between them of over 0.2 eV (0.61 on average) were 25% off, and 100% had the right sign. So rev-vdW-DF2 missed our pass mark (0.2 eV and 25%, with differences under 50% off and 85% right in sign). Trends between faces are barely tested. No measured case had a halogen, a precursor or a large ligand, or was on Mo or a compound.", "A random 75 early fragments were searched again, about three times as hard and from another seed. In rev-vdW-DF2 that found a state over 0.1 eV lower (3% of a mean formation energy) in 6 of them, by at most 0.8 eV. The larger ones among them had had about 50 to 65 starts on PET-MAD, where later ones have 112."], "adsorption_energy_eV": {"reaction": "cyclo[CH(CH2CH3)CH2CH2CH2CH2](g) → cyclo[CH(CH2CH3)CH2CH2CH2CH2]*", "rev-vdW-DF2": -0.55, "r²SCAN+rVV10": -0.58, "optB88-vdW": -0.68, "RPBE": 0.33, "range": "1.01 eV, 189% of their mean size (0.13 eV without RPBE)", "signs": "differ, but only by RPBE's"}, "formation_energy_eV": {"reaction": "7 CH4(g) → cyclo[CH(CH2CH3)CH2CH2CH2CH2]* + 7 H2(g)", "rev-vdW-DF2": 4.08, "r²SCAN+rVV10": 4.69, "optB88-vdW": 3.98, "RPBE": 6.0, "range": "2.02 eV, 43% of their mean size (0.71 eV without RPBE)", "signs": "agree"}, "desorption": {"about": "Whole, by detailed balance with an ideal gas, assuming that every collision sticks with no barrier, on 15 sites a nm². It may react sooner. The adsorbate's atoms vibrate harmonically on a rigid slab, with imaginary modes and those under 50 cm⁻¹ raised to that, which understates the entropy of what is loosely bound.", "°C": [200, 300, 400], "rev-vdW-DF2_zero_point_change_on_adsorbing_eV": -0.02, "free_energy_of_adsorption_at_10_Pa_eV": {"rev-vdW-DF2": [0.67, 0.92, 1.16], "r²SCAN+rVV10": [0.64, 0.89, 1.14], "optB88-vdW": [0.55, 0.79, 1.04]}, "log10_rate_constant_per_s": {"rev-vdW-DF2": [11.1, 12.0, 12.6], "r²SCAN+rVV10": [10.8, 11.7, 12.4], "optB88-vdW": [9.7, 10.9, 11.6], "range": [1.4, 1.1, 1.0]}, "unbound_at_this_structure_or_too_weakly_bound_for_a_rate_in": ["RPBE"]}, "in_rev-vdW-DF2": {"bonded": "no bond to the slab", "bonds_to_the_slab_Å": "none, and the nearest contact is 2.45 Å", "own_bonds_Å": {"C1–C5": 1.53, "C5–C8": 1.52, "C8–C10": 1.53, "C10–C13": 1.54, "C13–C16": 1.55, "C8–C19": 1.53, "C16–C19": 1.54}, "bader_charge_e": -0.1, "bader_charges_e": {"C1": 0.02, "C5": 0.05, "C8": 0.04, "C10": 0.03, "C13": 0.03, "C16": 0.02, "C19": 0.03}, "work_function_eV": {"clean": 4.89, "with_it": 4.6}, "largest_move_of_a_slab_atom_Å": 0.02, "wavenumbers_cm-1": "24 38 42 51 62 75 89 124 159 212 250 383 414 526 613 719 754 792 843 877 913 928 943 946 1004 1028 1031 1084 1121 1154 1170 1188 1210 1239 1248 1265 1274 1282 1294 1318 1333 1357 1420 1426 1429 1432 1438 1447 1451 2726 2862 2879 2888 2898 2901 2911 2921 2937 2970 2973 2976 2990 3002", "poses_and_their_eV_above_it_on_the_structures_mesh": [["no bond to the slab", 0.0], ["no bond to the slab", 0.02]], "structure_Å": "C1 0.00 0.00 3.63; H2 0.32 -0.07 2.58; H3 0.00 1.07 3.90; H4 0.77 -0.50 4.24; C5 -1.38 -0.63 3.82; H6 -1.68 -0.57 4.88; H7 -2.13 -0.05 3.26; C8 -1.46 -2.09 3.38; H9 -1.25 -2.14 2.28; C10 -0.49 -3.06 4.07; H11 -0.51 -2.88 5.16; H12 0.56 -2.94 3.74; C13 -1.05 -4.46 3.73; H14 -0.57 -4.84 2.81; H15 -0.82 -5.20 4.51; C16 -2.57 -4.26 3.50; H17 -2.85 -4.61 2.49; H18 -3.18 -4.85 4.21; C19 -2.82 -2.75 3.63; H20 -3.60 -2.39 2.93; H21 -3.17 -2.49 4.64"}, "run_times": ["a search for a fragment's poses with the learned potential PET-MAD (85 atoms): 664 s on 16 vCPUs (AMD EPYC).", "relaxations with a learned potential, and not DFT (85 atoms): 18 s on one shared H100.", "rev-vdW-DF2 relaxation of a slab, 6 runs (64 to 85 atoms): 23 to 159 s each on 16 vCPUs (AMD EPYC).", "rev-vdW-DF2 single point on a slab, with a search for lower electronic states, 3 runs (64 to 85 atoms): 12 to 310 s each on 16 vCPUs (AMD EPYC).", "r²SCAN+rVV10 single point on a slab, with a search for lower electronic states, 2 runs (64 to 85 atoms): 68 to 108 s each on 16 vCPUs (AMD EPYC).", "optB88-vdW single point on a slab, with a search for lower electronic states, 2 runs (64 to 85 atoms): 25 to 66 s each on 16 vCPUs (AMD EPYC).", "RPBE single point on a slab, with a search for lower electronic states, 2 runs (64 to 85 atoms): 17 to 29 s each on 16 vCPUs (AMD EPYC).", "rev-vdW-DF2 force constants of an adsorbate by finite differences in the DFT code, 4 runs (85 atoms): 330 to 659 s each on 16 vCPUs (AMD EPYC)."]}